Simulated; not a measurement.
{"formula": "CaPd2", "space_group": "Fd-3m", "property": "electric field gradients and quadrupole couplings", "method": {"name": "r²SCAN", "program": "dft", "known_error": "In our tests on 74 crystals, 83 quadrupole couplings of various elements lay typically 10% from the measured ones, and within 25% four times in five, though small ones can be far off."}, "notes": ["The gradients are for atoms at rest. Vzz is the tensor's principal value of largest size."], "caution": "The crystal's structure or ground state is in some doubt; see the notes after the results.", "values": {"sites": {"Ca": {"Vzz_1e21_V_per_m2": 0.0}, "Pd": {"Vzz_1e21_V_per_m2": null}}}, "structure": {"origin_choice": 2, "cell": {"a": 7.669}, "sites": [["Ca", "8a", 0.125, 0.125, 0.125], ["Pd", "16d", 0.5, 0.5, 0.5]], "relaxed_in": "r²SCAN", "starting_structure": "a calculated one from the Materials Project"}, "ground_state": {"method": "r²SCAN", "program": "dft", "energy_above_hull_meV_per_atom": 0, "magnetic_order": "none"}, "notes_on_the_results": {"notes": ["In 10²¹ V/m², Vzz comes out as −10.3 (asymmetry 0.00) at Pd. That isn't given as a value, since it's what is left of large parts that cancel, on which our codes have disagreed.", "The remaining notes are on the crystal's structure and ground state.", "Learned potentials relaxed some other structures of this formula and put them higher, and DFT didn't calculate them, so one may still be lower."]}, "run_times": {"this_property": ["r²SCAN single point with electric field gradients, 2 runs (6 atoms): 5 s (12×12×12 k-mesh) and 7 s (15×15×15 k-mesh) on 4 vCPUs (AMD EPYC)."]}}